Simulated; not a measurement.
{"formula": "SiO2", "space_group": "I-42d", "property": "point defect", "of": {"defect": "Si vacancy"}, "method": {"name": "r²SCAN supercell at one k-point, searched from several starting structures in PBEsol, corrected for its size, and set against HSE06's band edges", "program": "VASP 6.6.1, with our DFT code for the band edges and the permittivity, and pydefect 0.10.1 for the correction", "known_error": "This sort of defect wasn't checked systematically, but donors' levels deeper than 0.1 eV were 0.4 eV from measured ones on average, and anion vacancies' 0.6 eV; formation energies were 0.5 eV off for Schottky and Frenkel pairs, nearly all in halides, and a like calculation of neutral oxygen vacancies was 0.8 eV off."}, "notes": ["Charges from +2 to −4 were calculated, in a supercell of 48 atoms whose images lie 9.9 Å apart. There, at one mean-value k-point, away from Γ, VASP relaxed 41 defect structures with PBEsol, and then, with r²SCAN, the best at each charge that the defect held. A relaxation stops, often at its first step in the second functional, once it is predicted to gain under 4 meV more in the first or 8 meV in the second, and that gain is counted. One that runs out of steps may have up to 50 meV left. The size correction (after Kumagai and Oba) uses a static permittivity of 3.7 to 3.9 by axis.", "Each charge's spin was chosen at a k-point that splits degenerate levels, and in PBEsol unless another came close there, so a higher one may be the true one. Only the nearest neighbours are listed, so longer bonds may be left out.", "The remaining notes are on the crystal's structure and ground state.", "A real form can lie above another if it is made at high pressure or temperature. DFT can also misrank two forms, as r²SCAN puts rutile above anatase, and hcp Co above bcc.", "The gap in r²SCAN is typically 20 to 30% too narrow, by our tests."], "caution": "Some of these results are doubtful; see the notes after them.", "values": {"stable_charges": null, "transition_levels": null, "formation_energy_with_fermi_level_at_valence_band_top_eV": null, "formation_energy_with_fermi_level_in_mid_gap_eV": null}, "structure": {"cell": {"a": 4.951, "c": 7.315}, "sites": [["Si", "4a", 0, 0, 0], ["O", "8d", 0.0972, 0.25, 0.125]], "relaxed_in": "r²SCAN", "starting_structure": "a calculated one from the Materials Project"}, "ground_state": {"method": "r²SCAN", "program": "our DFT code", "energy_above_hull_meV_per_atom": 6, "magnetic_order": "none"}, "notes_on_the_results": {"notes": ["The band edges are HSE06's, by our DFT code, 7.7 eV apart. Aligned by the mean electrostatic potential, HSE06's valence-band top lies 0.89 eV below r²SCAN's, and its conduction-band bottom 0.27 eV above r²SCAN's, whose gap is 6.55 eV with the supercell's settings. Unless it is said below, a deep level stays put while those edges move, so its depth changes by that edge's shift.", "The defect's levels aren't settled, since at a charge of +1, 0 and −4 the whole cell rearranged. Started from the same rearrangement, the perfect supercell gains nothing that matters in PBEsol, so the rearrangement is the defect's own, and reaches too far for this cell.", "The study goes on without counting those runs of the defect, so none of the numbers below is settled. That leaves no calculated state at a charge of −4, though one there may be stable. It may lie far lower, so any formation energy below may be far too high, and any charge beyond those that were calculated is a guess. As the Fermi level rises through the gap, the defect's charge goes from +2 to +1, then 0, then −1, then −2, then −3. (+2/+1) lies 0.18 eV above the valence-band top and 7.53 eV below the conduction-band bottom. (+1/0) lies 2.02 eV above the valence-band top and 5.69 eV below the conduction-band bottom. (0/−1) lies 3.54 eV above the valence-band top and 4.17 eV below the conduction-band bottom. (−1/−2) lies 5.21 eV above the valence-band top and 2.50 eV below the conduction-band bottom. (−2/−3) lies 6.36 eV above the valence-band top and 1.35 eV below the conduction-band bottom.", "At a charge of −3, with one unpaired electron and 89% of the atoms' spin on four O, its 4 nearest O (at first 1.61 Å away) move about 0.55 Å outwards. At a charge of −2, with two unpaired electrons and 90% of the atoms' spin on four O, its 4 nearest O (at first 1.61 Å away) move by 0.1 to 0.5 Å outwards. At a charge of −1, with one unpaired electron and 93% of the atoms' spin on two O, its 4 nearest O (at first 1.61 Å away) move by up to 0.2 Å outwards and 0.1 Å inwards, and two O have formed a bond of 1.48 Å. At a charge of 0, with two unpaired electrons and 86% of the atoms' spin on two O, its 4 nearest O (at first 1.61 Å away) move by up to 0.3 Å outwards and 0.3 Å inwards, and two O have formed a bond of 1.49 Å. At a charge of +1, with one unpaired electron and 83% of the atoms' spin on one O, one O atom nearby moves 1.4 Å, into the empty site, and then has 2 O at 1.44 Å, while 3 other O atoms move 0.8 to 0.9 Å.", "Formation energy, not settled: 9.01 eV with the Fermi level in mid-gap (7.13 eV at the valence-band top and 1.31 eV at the conduction-band bottom), under the conditions of growth that favour the defect most, with a chemical potential, counted from the element at 0 K, of −6.85 eV for Si, in equilibrium with O₂ gas at 1000 K and 1 bar. Under the conditions that favour it least, it costs 6.85 eV more.", "At a charge of 0 the defect can capture an electron from the conduction-band bottom, which frees 4.17 eV. Its luminescence isn't settled, since its levels aren't, so these numbers are only for information. The atoms then move, by 2.9 amu^½ Å in mass-weighted distance, and give 1.02 eV to phonons, so the emission peaks at 3.15 eV. Of that relaxation, 0.45 eV is the correction for the cell's size, mostly for the ions' polarisation beyond it. The motion and its forces are only those within the cell. By the forces that set off that motion, the phonons' mean energy is 89 meV, and so the Huang–Rhys factor is 11. That makes the band 0.71 eV wide at half its height in the cold, and 0.73 eV at 300 K. The two states' parabolas cross 2.4 eV up, which is the classical barrier to capture without light. Any error in HSE06's gap passes into these energies.", "At a charge of +2, +1, 0, −2 and −4 at least one starting structure didn't settle, or rearranged the whole cell, and is left out. At a charge of −2 or above, the vacancy's holes can bond the anions around it in many ways. So further starting structures brought those anions together, or moved one towards the empty site. The most promising new structures, if any, were also relaxed in r²SCAN, and count where it finds them clearly lower. A still lower one isn't ruled out. That near the valence-band top, and at so high a charge, (+2/+1) may not lie in the gap at all, given the error of the correction for the cell's size.", "These further numbers aren't settled. States at a charge of +1, 0 and −4 aren't counted, since the whole cell rearranged. If they are counted, then by r²SCAN's own states, at +2, +1, 0, −1, −2, −3 and −4, (+1/0) lies 1.72 eV above the valence-band top, (0/−3) lies 1.33 eV below the conduction-band bottom and (−3/−4) lies 0.37 eV below the conduction-band bottom. The formation energy in mid-gap is then 5.30 eV, under the conditions of growth that favour the defect most.", "The remaining notes are on the crystal's structure and ground state.", "The crystal lies 6 meV per atom above another structure of this formula, a measured one (COD 9005017) in space group P3_221."]}, "run_times": {"this_property": ["Our DFT code, r²SCAN single point (6 atoms, 5×5×5 k-mesh): 5 s on 4 vCPUs (AMD EPYC).", "Our DFT code, HSE06 single point (6 atoms, 75 k-points): 6 s on 16 vCPUs (AMD EPYC).", "Our DFT code, r²SCAN single point with band energies (6 atoms, 6×6×6 k-mesh, bands at 4 k-points): 5 s on 4 vCPUs (AMD EPYC).", "Our DFT code, r²SCAN DFPT Γ-point phonons, permittivity and Born charges with their ground state (6 atoms, 5×5×5 k-mesh, further k-points of its own for the field's response): 15 s on 4 vCPUs (AMD EPYC).", "pydefect, finite-size charge corrections, 44 runs: 2 to 3 s each on 4 vCPUs, summing to 93 s.", "Its runs, timed or not, include those on the perfect crystal, and any on an element, but not those behind its hull of competing phases."]}}